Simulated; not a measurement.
{"formula": "MgCoCrS4", "space_group": "Imma", "property": "effective masses", "method": {"name": "r²SCAN without spin–orbit coupling or phonons, as the bare bands' conductivity masses, averaged over each edge's carriers at 300 K", "program": "The DFT code and BoltzTraP2 26.3.1", "known_error": "We have no test on magnets or on bands as narrow as its holes', whose masses depend strongly on the functional, and whose real carriers often hop as small polarons."}, "notes": ["A carrier's mass is the harmonic mean over directions.", "The distance to the next band is the least at one k-point, among the states within 0.1 eV of the edge.", "The moments are held in their order, which a real crystal may have lost at 300 K. Another order, even of nearly the same energy, can halve or double a heavy mass.", "The remaining notes are on the crystal's structure and ground state.", "r²SCAN can choose the wrong magnetic order, or give one to a crystal that really has none."], "caution": "Some of these results are doubtful; see the notes after them.", "structure": {"cell": {"a": 7.029, "b": 7.069, "c": 9.991}, "sites": [["Mg", "4e", 0, 0.25, 0.6246], ["Co", "4c", 0.25, 0.25, 0.25], ["Cr", "4a", 0, 0, 0], ["S", "8h", 0, 0.0373, 0.2403], ["S", "8i", 0.2283, 0.25, 0.0202]], "relaxed_in": "r²SCAN", "starting_structure": "a calculated one from the Materials Project"}, "values": {"electron_mass_mₑ": 0.78, "electron_masses_by_direction_mₑ": {"along a": 0.71, "along c": 0.8, "along b": 0.83}, "electron_density_of_states_mass_mₑ": 1.6, "effective_density_of_conduction_states_at_300_K_per_cm3": 5.3e+19, "distance_to_the_next_conduction_band_of_its_spin_eV": 0.0, "hole_mass_mₑ": 4.4, "hole_masses_by_direction_mₑ": {"along b": 2.2, "along a": 8.4, "along c": 8.8}, "hole_density_of_states_mass_mₑ": 7.1, "effective_density_of_valence_states_at_300_K_per_cm3": 4.7e+20, "distance_to_the_next_valence_band_of_its_spin_eV": 0.0}, "ground_state": {"method": "r²SCAN", "program": "dft", "energy_above_hull_meV_per_atom": 62, "magnetic_order": "antiferromagnetic"}, "notes_on_the_results": {"notes": ["The gap of these bands, 1.08 eV, is well under HSE06's, 1.94, but HSE06 can overstate the gaps of such compounds, so either may be the nearer.", "The magnetic cell is twice as large as the crystal's primitive cell. That folds the bands, so the next band can be the same one, brought from another wavevector.", "The remaining notes are on the crystal's structure and ground state.", "Without a U, the gap in r²SCAN of a compound with moments on an open d shell can be several times too narrow."]}, "run_times": {"this_property": ["r²SCAN single point with band energies, 7 runs (28 atoms, 90 k-points, spin-polarised): from 23 s (bands at 1 k-point) to 2.1 min (bands at 320 k-points) on 16 vCPUs (AMD EPYC), summing to 8.0 min.", "BoltzTraP2, band interpolation and Boltzmann transport (28 atoms, 28 bands, 509 irreducible k-points): 21 s on 4 vCPUs (AMD EPYC).", "Together these used 2.2 vCPU-hours."]}}